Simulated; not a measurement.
{"formula": "CaSnO3", "space_group": "Pnma", "property": "relaxed structure and ground state", "method": {"name": "revPBE", "program": "dft", "in_general": "The crystal is relaxed with density functional theory in a plane-wave PAW code, using revPBE, a GGA functional, with spin. DFT starts from a learned potential's guess (PET-MAD or PET-OMat) where that lies near the starting structure, and from the starting structure too where the guess goes far. A few collinear magnetic orders are tried wherever a moment survives, and the relaxation keeps the starting symmetry unless such an order lowers it. All this is at 0 K, for perfectly ordered crystals, without zero-point energy, spin–orbit coupling, a Hubbard U or long-range dispersion forces."}, "values": {"volume_Å3_per_atom": 13.08, "density_g_per_cm3": 5.25, "formation_energy_eV_per_atom": -2.058, "band_gap_eV": 2.24, "least_direct_gap_eV": 2.34, "magnetic_order": "none"}, "structure": {"cell": {"a": 5.783, "b": 8.052, "c": 5.617}, "sites": [["Ca", "4c", 0.0524, 0.25, 0.4861], ["Sn", "4a", 0, 0, 0], ["O", "4c", 0.4582, 0.25, 0.606], ["O", "8d", 0.2009, 0.5558, 0.6975]], "relaxed_in": "revPBE", "starting_structure": "a measured one from the Crystallography Open Database", "before_relaxation": {"space_group": "Pnma", "cell": {"a": 5.681, "b": 7.906, "c": 5.532}, "sites": [["Ca", "4c", 0.0509, 0.25, 0.4869], ["Sn", "4a", 0, 0, 0], ["O", "4c", 0.4615, 0.25, 0.5994], ["O", "8d", 0.2019, 0.5514, 0.6992]]}}, "measured": ["Measured at an unlisted temperature: a = 5.681 Å, b = 7.906 Å and c = 5.532 Å (Vegas et al., Acta Crystallographica B, 1986; COD 9015404). The relaxed volume is 5.3% larger. In the measured cell, the relaxed fractional coordinates put every atom within 0.05 Å of its measured place."], "notes_on_the_results": {"notes": ["Relaxed CaSnO₃: space group Pnma, 20 atoms in the primitive cell, 13.08 Å³ per atom, 5.25 g/cm³", "Neighbours: Ca has 8 O at 2.35 to 2.87 Å [1 more O at 3.37 Å]. Sn has 6 O (2 at 2.10 and 4 at 2.11 Å) [SnO₆ octahedron]. O1 has 2 Sn at 2.11 Å (145° apart) and 2 Ca at 2.35 and 2.44 Å. O2 has 2 Sn at 2.10 and 2.11 Å (146° apart) and 3 Ca (1 at 2.38, 1 at 2.67 and 1 at 2.87 Å). The shortest Ca–Sn distance is 3.28 Å and Ca–Ca 3.92 Å.", "Formation energy: −2.058 eV per atom, from fcc Ca (space group Fm-3m), grey Sn (space group Fd-3m) and O₂ molecules.", "Magnetism: no moments survive from a start with parallel spins.", "Band gap (revPBE): 2.24 eV, indirect, from the zone-boundary point k = (0.5, 0, 0.5) to Γ. The least direct gap is 2.34 eV, at Γ. Here k is in the reciprocal axes of the conventional cell."]}, "run_times": {"this_calculation": ["revPBE single point, 2 runs (20 atoms): 16 s (150 k-points) and 31 s (36 k-points, spin-polarised) on 4 vCPUs.", "revPBE relaxation (20 atoms, 36 k-points, 7 steps): 18 s on 4 vCPUs (Intel Xeon).", "revPBE single point with band energies (20 atoms, 36 k-points, bands at 73 k-points): 8 s on 16 vCPUs (AMD EPYC).", "revPBE single point with band energies (20 atoms, 36 k-points, bands at 15 k-points): 12 s on 4 vCPUs (AMD EPYC).", "Together these used 7.3 vCPU-minutes."]}}